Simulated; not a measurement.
{"formula": "Ti3PdC2", "space_group": "P6_3/mmc", "property": "relaxed structure and formation energy", "method": {"name": "r²SCAN", "program": "dft", "known_error": "On alloys and other crystals with few anions or none in our tests, it missed measured formation enthalpies by 0.05 eV per atom and volumes by 1.5% on average. Its competing phases and elements may have used any of our builds. Put on one zero, their energies agreed within 0.13 meV per atom in nine of ten, but about one magnetic run in fifty ended in another state."}, "notes": ["A learned potential took the relaxation's first steps, and DFT finished it. No distortion of lower symmetry was looked for, except any that an order of spins or orbitals brings, so the crystal may be unstable against one.", "The hull is built from a list of measured and predicted phases of these elements, in the same method. Most of those were relaxed by a learned potential and then loosely by DFT, which in a few left the potential's cell as it was.", "In our tests the cohesive energies of 22 transition metals missed by 0.4 eV per atom on average, and a compound carries its elements' errors in proportion.", "The states at the Fermi level are averaged over about 0.1 eV.", "A label such as Ti1 counts that element's sites, in the structure's order.", "Our list of phases has no other structure of this formula, so none was compared."], "values": {"formation_energy_eV_per_atom": -0.865, "energy_above_hull_meV_per_atom": 25, "cohesive_energy_eV_per_atom": 6.43, "band_gap_eV": 0.0, "states_at_fermi_level_per_eV_per_atom": 0.73, "unenhanced_sommerfeld_coefficient_mJ_per_K2_per_mol_of_atoms": 1.73, "density_g_per_cm3": 6.24, "volume_Å3_per_atom": 12.15, "magnetic_order": "none", "dimensions_of_bonding": 3, "is_polar": false, "nearest_neighbours_Å": {"Ti–C": 2.08, "Ti–Pd": 2.75}, "neighbours": {"Ti1": "6 C at 2.19 Å and 12 Ti (6 at 2.98 and 6 at 3.05 Å) [TiC₆ octahedron]", "Ti2": "3 C at 2.08 Å, 3 Pd at 2.75 Å and 9 Ti (3 at 2.98 and 6 at 3.05 Å)", "Pd": "6 Ti at 2.75 Å and 6 Pd at 3.05 Å [anticuboctahedron]", "C": "6 Ti (3 at 2.08 and 3 at 2.19 Å) [CTi₆ octahedron]"}, "lowest_mixture_of_other_formulas": [{"formula": "Ti6C5", "space_group": "C2/m", "share_of_atoms": 0.733, "formation_energy_eV_per_atom": -0.984, "structure_is_from": "Alexandria"}, {"formula": "Ti3Pd5", "space_group": "P4/mmm", "share_of_atoms": 0.267, "formation_energy_eV_per_atom": -0.63, "structure_is_from": "the Materials Project"}], "energy_above_that_mixture_meV_per_atom": 25}, "structure": {"cell": {"a": 3.053, "c": 18.059}, "sites": [["Ti", "2a", 0, 0, 0], ["Ti", "4f", "1/3", "2/3", 0.1331], ["Pd", "2b", 0, 0, 0.25], ["C", "4f", "1/3", "2/3", 0.5718]], "relaxed_in": "r²SCAN", "before_relaxation": {"source": "a calculated one, made by putting other elements into a structure from the Materials Project or the Crystallography Open Database and relaxing it with the learned potential PET-OMat", "space_group": "P6_3/mmc", "cell": {"a": 3.06, "c": 18.19}, "sites": [["Ti", "2a", 0, 0, 0], ["Ti", "4f", "1/3", "2/3", 0.1322], ["Pd", "2b", 0, 0, 0.25], ["C", "4f", "1/3", "2/3", 0.5712]]}}, "notes_on_the_results": {"notes": ["Through its 6 C, Ti1 shares edges with 12 Ti, and corners with 6 Ti (Ti–C–Ti 176°). Through its 3 C, Ti2 shares edges with 3 Ti, and corners with 9 Ti (Ti–C–Ti 94 to 176°). That count leaves out Pd.", "The formation energy is relative to ω-Ti (lower in r²SCAN than its usual form), fcc Pd (ferromagnetic in r²SCAN, unlike the real metal; the moments lower that metal by about 10 meV per Pd atom) and graphite.", "No lower state came from starting with parallel or opposed spins. The first, coarse run had moments, which died in the relaxation."]}, "run_times": {"relaxation_and_ground_state": ["The learned potential PET-MAD, first guess at the structure, which DFT may not use (12 atoms): 18 s on 4 vCPUs (AMD EPYC).", "r²SCAN single point, 9 runs (12 atoms): from 8 s (288 k-points, light settings) to 36 s (288 k-points, spin-polarised, light settings) on 4 vCPUs (AMD EPYC), summing to 2.9 min.", "r²SCAN single point, 2 runs (24 atoms, 144 k-points, spin-polarised, light settings): 21 to 26 s each on 16 vCPUs (AMD EPYC).", "r²SCAN relaxation, 3 runs (12 atoms): from 10 s (768 k-points, 5 steps) to 20 s (288 k-points, spin-polarised, 6 steps) on 16 vCPUs (AMD EPYC), summing to 47 s.", "r²SCAN single point with band energies (12 atoms, 507 k-points, bands at 153 k-points): 9 s on 16 vCPUs (AMD EPYC).", "Together these used 40 vCPU-minutes."]}}